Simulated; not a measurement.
{"formula": "C10H24N2NiO6", "space_group": "C2", "property": "orbital make-up of the electronic states", "method": {"name": "r²SCAN+rVV10, with Löwdin's projections of the states", "program": "our DFT code", "known_error": "In our tests on 61 crystals, our DFT code and VASP agreed within 0.05 eV on a centre and 1 point on a share nine times in ten, but another choice of orbitals often changes a share by 10 to 60% of itself, and typically moves a centre by 0.1 eV, or by 0.3 for an early metal's d and 0.7 for a metal's p."}, "notes": ["Our DFT code projects the states on free atoms' orbitals, made orthogonal by Löwdin's method, and our own script averages over energy, so counts and shares are approximate.", "A shell's centre is the mean energy of the middle 80% of its filled states, over all its element's atoms, and its marks are the means around their 10% and 90% points. Its count includes its share of the bonds, so a formally empty shell has one too.", "What a shell has below the lowest energy that is counted, as in the 2s bands of N, O and F, is left out, so its count can be short.", "Energies are from the valence-band top, and states are counted down to −12 eV. A shell may have gaps between its marks, so its centre is a mean and needn't be a level. Weight in a distant band can pull a mark far out, and the centre too.", "The shares of the highest filled and the lowest empty state are means over any states that are degenerate with them. Those within 0.3 eV can differ, since a flatter band nearby can outweigh that state.", "The rest of the states lies in shells that aren't named, such as most elements' outer s, or in no orbital, as between the atoms. Most metals' empty p shells aren't projected on, so their neighbours' counts and shares take in part of that weight.", "The remaining notes are on the crystal's structure and ground state.", "Without a U, the gap in r²SCAN+rVV10 of a compound with moments on an open d shell can be several times too narrow.", "r²SCAN+rVV10 can choose the wrong magnetic order, or give one to a crystal that really has none."], "caution": "The crystal's structure or ground state is in some doubt; see the notes after the results.", "values": {"filled_shells": {"N 2p": {"electrons_per_atom": 4.0, "centre_eV": -5.97, "lower_mark_eV": -9.0, "upper_mark_eV": -2.3}, "H 1s": {"electrons_per_atom": 0.6, "centre_eV": -5.92, "lower_mark_eV": -9.5, "upper_mark_eV": -3.5}, "Ni 3d": {"electrons_per_atom": 8.3, "centre_eV": -1.41, "lower_mark_eV": -4.5, "upper_mark_eV": -0.4}, "C 2p": {"electrons_per_atom": 2.7, "centre_eV": -5.53, "lower_mark_eV": -8.6, "upper_mark_eV": -3.2}, "O 2p": {"electrons_per_atom": 4.8, "centre_eV": -4.52, "lower_mark_eV": -8.6, "upper_mark_eV": -1.8}}, "shares_within_0.3_eV_of_the_valence_band_top_percent": {"Ni 3d": 42, "N 2p": 29, "O 2p": 17, "C 2p": 3, "H 1s": 1, "the rest": 8}, "shares_within_0.3_eV_of_the_conduction_band_bottom_percent": {"Ni 3d": 80, "O 2p": 8, "N 2p": 4, "C 2p": 2, "H 1s": 1, "the rest": 5}, "shares_of_the_highest_filled_state_percent": {"Ni 3d": 39, "N 2p": 29, "O 2p": 21, "C 2p": 3, "H 1s": 1, "the rest": 7}, "shares_of_the_lowest_empty_state_percent": {"Ni 3d": 81, "O 2p": 10, "C 2p": 3, "H 1s": 2, "the rest": 5}, "other_spins_edge_below_the_valence_band_top_eV": 0.39, "other_spins_edge_above_the_conduction_band_bottom_eV": 0.75, "top_and_bottom_have_opposite_spins": true}, "structure": {"cell": {"a": 9.613, "b": 6.346, "c": 12.827, "beta": 110.71}, "sites": [["N", "4c", 0.1583, 0.0007, 0.1587], ["H", "4c", 0.0511, 0.9904, 0.4377], ["H", "4c", 0.036, 0.1303, 0.3159], ["H", "4c", 0.0704, 0.8989, 0.6932], ["H", "4c", 0.0891, 0.3355, 0.901], ["H", "4c", 0.093, 0.3502, 0.6035], ["H", "4c", 0.128, 0.1265, 0.1951], ["H", "4c", 0.1592, 0.6823, 0.3734], ["H", "4c", 0.1687, 0.4378, 0.5039], ["H", "4c", 0.1771, 0.6005, 0.6174], ["H", "4c", 0.2297, 0.2286, -0.0057], ["H", "4c", 0.2407, 0.703, 0.2159], ["H", "4c", 0.2664, 0.0251, 0.1659], ["Ni", "2a", 0, 0.0017, 0], ["C", "4c", -0.0063, 0.6848, 0.8432], ["C", "4c", 0.0379, 0.9716, 0.3501], ["C", "4c", 0.1498, 0.805, 0.218], ["C", "4c", 0.1655, 0.8395, 0.3404], ["C", "4c", 0.1848, 0.4372, 0.5926], ["O", "4c", 0.0135, 0.5136, 0.8016], ["O", "4c", 0.0852, 0.7637, 0.9317], ["O", "4c", 0.125, 0.209, 0.9474]], "relaxed_in": "r²SCAN+rVV10", "starting_structure": "a measured one from the Crystallography Open Database"}, "ground_state": {"method": "r²SCAN+rVV10", "program": "our DFT code", "energy_above_hull_meV_per_atom": 65, "magnetic_order": "ferromagnetic", "kind_of_order_is_decided_in_this_method": false}, "notes_on_the_results": {"notes": ["The remaining notes are on the crystal's structure and ground state.", "Its volume ends 5% smaller than in the measured structure from which it began. The calculation leaves out thermal and zero-point expansion.", "The magnetic order is undecided, since the lowest states are too close to rank with confidence.", "The gap depends on the order: in r²SCAN+rVV10 and on the same k-points, another state, with opposed spins and no net moment, has a gap that is 0.06 eV wider."]}, "run_times": {"this_property": ["Our DFT code, r²SCAN+rVV10 single point with density of states (43 atoms, 5×5×5 k-mesh, 11×11×11 k-mesh for the density of states, spin-polarised): 5.3 min on 16 vCPUs (AMD EPYC)."]}}